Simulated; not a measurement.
{"series": "Ions by the loss of F from CFX, in the gas", "what_changes": "the ligand X", "about": "These values are gathered from the members' own records, and the series may have further members that aren't given here. A pair of members is compared in the methods that have both. The methods disagree on it if two put it in opposite orders, each by more than any stated margin, and it's otherwise too close to tell if one is within that margin. Signs are counted likewise. A percentage is null where the mean size is within the margin. Agreement between methods doesn't show that they're right.", "quantities": [{"quantity": "the threshold at 0 K of dissociative attachment, with the electron on what is lost, in eV", "methods_and_checks": ["A threshold is the least energy that an electron has to bring for the parts at rest, with no barrier or resonance calculated, and a negative one means that the step gives out energy. Single points in PySCF, in a triple-zeta basis with diffuse functions (quadruple zeta for CCSD(T)), on ωB97X-D3(BJ) structures, with a shared spin–orbit shift and, unless the value is vertical, zero-point energy. A member may never have been made. Each ion has the lowest form that any start reached. Other isomers weren't searched for, and may lie lower. Thresholds of attachment aren't checked against measurements."], "members": [{"member": "e⁻ + CF2 → CF + F⁻ (X = F)", "ωB97M-V": 2.04, "PBE0-D3(BJ)": 2.02, "r²SCAN-D4": 1.99, "B2GP-PLYP-D3(BJ)": 1.84, "CCSD(T)": 1.94}, {"member": "e⁻ + CFCl → CCl + F⁻ (X = Cl)", "ωB97M-V": 1.69, "PBE0-D3(BJ)": 1.67, "r²SCAN-D4": 1.65, "B2GP-PLYP-D3(BJ)": 1.49, "CCSD(T)": 1.56}, {"member": "e⁻ + CFBr → CBr + F⁻ (X = Br)", "ωB97M-V": 1.74, "PBE0-D3(BJ)": 1.72, "r²SCAN-D4": 1.71, "B2GP-PLYP-D3(BJ)": 1.53, "CCSD(T)": 1.59}, {"member": "e⁻ + CFI → CI + F⁻ (X = I)", "ωB97M-V": 1.7, "PBE0-D3(BJ)": 1.68, "r²SCAN-D4": 1.67, "B2GP-PLYP-D3(BJ)": 1.49, "CCSD(T)": 1.52}], "agreement": {"margin": 0.05, "all methods": {"on_each_member's_sign": {"agree": 4, "disagree": 0}, "on_each_pair's_order": {"agree": 3, "disagree": 0, "too_close_to_tell": 3}}, "PBE0-D3(BJ) against ωB97M-V": {"on_each_member's_sign": {"agree": 4, "disagree": 0}, "on_each_pair's_order": {"agree": 3, "disagree": 0, "too_close_to_tell": 3}, "mean_difference": -0.02, "mean_absolute_difference_as_percent_of_the_mean_size": 1.1, "mean_absolute_difference_in_changes_between_members_as_percent_of_their_mean_size": 0.0}, "r²SCAN-D4 against ωB97M-V": {"on_each_member's_sign": {"agree": 4, "disagree": 0}, "on_each_pair's_order": {"agree": 3, "disagree": 0, "too_close_to_tell": 3}, "mean_difference": -0.0375, "mean_absolute_difference_as_percent_of_the_mean_size": 2.1, "mean_absolute_difference_in_changes_between_members_as_percent_of_their_mean_size": 6.4}, "B2GP-PLYP-D3(BJ) against ωB97M-V": {"on_each_member's_sign": {"agree": 4, "disagree": 0}, "on_each_pair's_order": {"agree": 3, "disagree": 0, "too_close_to_tell": 3}, "mean_difference": -0.205, "mean_absolute_difference_as_percent_of_the_mean_size": 11.4, "mean_absolute_difference_in_changes_between_members_as_percent_of_their_mean_size": 3.7}, "CCSD(T) against ωB97M-V": {"on_each_member's_sign": {"agree": 4, "disagree": 0}, "on_each_pair's_order": {"agree": 3, "disagree": 0, "too_close_to_tell": 3}, "mean_difference": -0.14, "mean_absolute_difference_as_percent_of_the_mean_size": 7.8, "mean_absolute_difference_in_changes_between_members_as_percent_of_their_mean_size": 23.9}}}, {"quantity": "the threshold at 0 K of dissociative ionisation, in eV", "methods_and_checks": ["A threshold is the least energy that an electron has to bring for the parts at rest, with no barrier or resonance calculated, and a negative one means that the step gives out energy. Single points in PySCF, in a triple-zeta basis with diffuse functions (quadruple zeta for CCSD(T)), on ωB97X-D3(BJ) structures, with a shared spin–orbit shift and, unless the value is vertical, zero-point energy. A member may never have been made. Each ion has the lowest form that any start reached. Other isomers weren't searched for, and may lie lower. The check that follows covers only the members that are marked as within it. On 16 measured thresholds of dissociative ionisation (of halomethanes, three hydrides and three carbonyls), ωB97M-V is off by a mean of 0.25 eV (2.1%), which passes the limit of 3% that was set beforehand, as do its trends."], "members": [{"member": "e⁻ + CF2 → CF⁺ + F + 2 e⁻ (X = F)", "note": "It's within the check.", "ωB97M-V": 14.47, "PBE0-D3(BJ)": 14.63, "r²SCAN-D4": 14.73, "B2GP-PLYP-D3(BJ)": 14.43, "CCSD(T)": 14.35}, {"member": "e⁻ + CFCl → CCl⁺ + F + 2 e⁻ (X = Cl)", "note": "It's within the check.", "ωB97M-V": 13.81, "PBE0-D3(BJ)": 13.97, "r²SCAN-D4": 14.03, "B2GP-PLYP-D3(BJ)": 13.73, "CCSD(T)": 13.7}, {"member": "e⁻ + CFBr → CBr⁺ + F + 2 e⁻ (X = Br)", "note": "It's within the check.", "ωB97M-V": 13.76, "PBE0-D3(BJ)": 13.86, "r²SCAN-D4": 13.93, "B2GP-PLYP-D3(BJ)": 13.6, "CCSD(T)": 13.57}, {"member": "e⁻ + CFI → CI⁺ + F + 2 e⁻ (X = I)", "note": "It's within the check.", "ωB97M-V": 13.59, "PBE0-D3(BJ)": 13.62, "r²SCAN-D4": 13.68, "B2GP-PLYP-D3(BJ)": 13.3, "CCSD(T)": 13.25}], "agreement": {"margin": 0.05, "all methods": {"on_each_member's_sign": {"agree": 4, "disagree": 0}, "on_each_pair's_order": {"agree": 5, "disagree": 0, "too_close_to_tell": 1}}, "PBE0-D3(BJ) against ωB97M-V": {"on_each_member's_sign": {"agree": 4, "disagree": 0}, "on_each_pair's_order": {"agree": 5, "disagree": 0, "too_close_to_tell": 1}, "mean_difference": 0.112, "mean_absolute_difference_as_percent_of_the_mean_size": 0.8, "mean_absolute_difference_in_changes_between_members_as_percent_of_their_mean_size": 16.7}, "r²SCAN-D4 against ωB97M-V": {"on_each_member's_sign": {"agree": 4, "disagree": 0}, "on_each_pair's_order": {"agree": 5, "disagree": 0, "too_close_to_tell": 1}, "mean_difference": 0.185, "mean_absolute_difference_as_percent_of_the_mean_size": 1.3, "mean_absolute_difference_in_changes_between_members_as_percent_of_their_mean_size": 20.8}, "B2GP-PLYP-D3(BJ) against ωB97M-V": {"on_each_member's_sign": {"agree": 4, "disagree": 0}, "on_each_pair's_order": {"agree": 5, "disagree": 0, "too_close_to_tell": 1}, "mean_difference": -0.143, "mean_absolute_difference_as_percent_of_the_mean_size": 1.0, "mean_absolute_difference_in_changes_between_members_as_percent_of_their_mean_size": 30.9}, "CCSD(T) against ωB97M-V": {"on_each_member's_sign": {"agree": 4, "disagree": 0}, "on_each_pair's_order": {"agree": 5, "disagree": 0, "too_close_to_tell": 1}, "mean_difference": -0.19, "mean_absolute_difference_as_percent_of_the_mean_size": 1.4, "mean_absolute_difference_in_changes_between_members_as_percent_of_their_mean_size": 28.3}}}, {"quantity": "the threshold at 0 K of dissociative attachment, with the electron on what remains, in eV", "methods_and_checks": ["A threshold is the least energy that an electron has to bring for the parts at rest, with no barrier or resonance calculated, and a negative one means that the step gives out energy. Single points in PySCF, in a triple-zeta basis with diffuse functions (quadruple zeta for CCSD(T)), on ωB97X-D3(BJ) structures, with a shared spin–orbit shift and, unless the value is vertical, zero-point energy. A member may never have been made. Each ion has the lowest form that any start reached. Other isomers weren't searched for, and may lie lower. Thresholds of attachment aren't checked against measurements."], "members": [{"member": "e⁻ + CF2 → CF⁻ + F (X = F)", "ωB97M-V": 4.92, "PBE0-D3(BJ)": 4.66, "r²SCAN-D4": 4.58, "B2GP-PLYP-D3(BJ)": 4.75, "CCSD(T)": 4.86}, {"member": "e⁻ + CFCl → CCl⁻ + F (X = Cl)", "ωB97M-V": 3.86, "PBE0-D3(BJ)": 3.62, "r²SCAN-D4": 3.57, "B2GP-PLYP-D3(BJ)": 3.66, "CCSD(T)": 3.75}, {"member": "e⁻ + CFBr → CBr⁻ + F (X = Br)", "ωB97M-V": 3.62, "PBE0-D3(BJ)": 3.4, "r²SCAN-D4": 3.37, "B2GP-PLYP-D3(BJ)": 3.42, "CCSD(T)": 3.48}, {"member": "e⁻ + CFI → CI⁻ + F (X = I)", "ωB97M-V": 3.28, "PBE0-D3(BJ)": 3.09, "r²SCAN-D4": 3.09, "B2GP-PLYP-D3(BJ)": 3.12, "CCSD(T)": 3.17}], "agreement": {"margin": 0.05, "all methods": {"on_each_member's_sign": {"agree": 4, "disagree": 0}, "on_each_pair's_order": {"agree": 6, "disagree": 0}}, "PBE0-D3(BJ) against ωB97M-V": {"on_each_member's_sign": {"agree": 4, "disagree": 0}, "on_each_pair's_order": {"agree": 6, "disagree": 0}, "mean_difference": -0.227, "mean_absolute_difference_as_percent_of_the_mean_size": 5.8, "mean_absolute_difference_in_changes_between_members_as_percent_of_their_mean_size": 4.5}, "r²SCAN-D4 against ωB97M-V": {"on_each_member's_sign": {"agree": 4, "disagree": 0}, "on_each_pair's_order": {"agree": 6, "disagree": 0}, "mean_difference": -0.267, "mean_absolute_difference_as_percent_of_the_mean_size": 6.8, "mean_absolute_difference_in_changes_between_members_as_percent_of_their_mean_size": 9.5}, "B2GP-PLYP-D3(BJ) against ωB97M-V": {"on_each_member's_sign": {"agree": 4, "disagree": 0}, "on_each_pair's_order": {"agree": 6, "disagree": 0}, "mean_difference": -0.182, "mean_absolute_difference_as_percent_of_the_mean_size": 4.7, "mean_absolute_difference_in_changes_between_members_as_percent_of_their_mean_size": 2.9}, "CCSD(T) against ωB97M-V": {"on_each_member's_sign": {"agree": 4, "disagree": 0}, "on_each_pair's_order": {"agree": 6, "disagree": 0}, "mean_difference": -0.105, "mean_absolute_difference_as_percent_of_the_mean_size": 2.7, "mean_absolute_difference_in_changes_between_members_as_percent_of_their_mean_size": 4.7}}}]}